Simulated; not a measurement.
{"formula": "Ta14WSn", "space_group": "Cmmm", "property": "electric field gradients and quadrupole couplings", "method": {"name": "r²SCAN", "program": "dft", "known_error": "In our tests on 74 crystals, 83 quadrupole couplings of various elements lay typically 10% from the measured ones, and within 25% four times in five, though small ones can be far off."}, "notes": ["The gradients are for atoms at rest. Vzz is the tensor's principal value of largest size. A coupling is the size of eQVzz/h, for the isotope's tabulated quadrupole moment Q (Stone, IAEA, INDC(NDS)-0833, 2021). A site's number counts its element's sites in the structure's order.", "Spin–orbit coupling is left out, which can move the gradients at and beside Ta, W and Sn. In our tests it moved some heavy elements' by next to nothing, and Bi's in Bi₂Se₃ by over half.", "We haven't compared a gradient at W with measurement, so the known error doesn't cover it."], "caution": "Some of these results are doubtful; see the notes after them.", "values": {"sites": {"Ta1": {"Vzz_1e21_V_per_m2": -3.42, "asymmetry": 0.61, "Vzz_axis": "along b", "isotope": "181Ta", "quadrupole_coupling_size_MHz": 262, "highest_NQR_line_MHz": 53.9}, "Ta2": {"Vzz_1e21_V_per_m2": -5.24, "asymmetry": 0.05, "Vzz_axis": "along c", "isotope": "181Ta", "quadrupole_coupling_size_MHz": 402, "highest_NQR_line_MHz": 86.1}, "Ta3": {"Vzz_1e21_V_per_m2": -2.45, "asymmetry": 0.57, "Vzz_axis": "towards a neighbouring Ta", "isotope": "181Ta", "quadrupole_coupling_size_MHz": 188, "highest_NQR_line_MHz": 39.0}, "Ta4": {"Vzz_1e21_V_per_m2": 22.1, "asymmetry": 0.16, "Vzz_axis": "towards a neighbouring Sn", "isotope": "181Ta", "quadrupole_coupling_size_MHz": 1696, "highest_NQR_line_MHz": 363}, "Ta5": {"Vzz_1e21_V_per_m2": 11.7, "asymmetry": 0.02, "Vzz_axis": "at 54° to its shortest bond (to Ta)", "isotope": "181Ta", "quadrupole_coupling_size_MHz": 894, "highest_NQR_line_MHz": 192}, "Ta6": {"Vzz_1e21_V_per_m2": 9.44, "asymmetry": 0.36, "Vzz_axis": "along its bonds to Sn and Ta", "isotope": "181Ta", "quadrupole_coupling_size_MHz": 723, "highest_NQR_line_MHz": 153}, "W": {"Vzz_1e21_V_per_m2": 25.2, "asymmetry": 0.19}, "Sn": {"Vzz_1e21_V_per_m2": 4.56, "asymmetry": 0.96}}}, "structure": {"cell": {"a": 6.629, "b": 9.368, "c": 9.295}, "sites": [["Ta", "2a", 0, 0, 0], ["Ta", "2b", 0.5, 0, 0], ["Ta", "4e", 0.25, 0.25, 0], ["Ta", "4f", 0.25, 0.25, 0.5], ["Ta", "8n", 0, 0.2463, 0.2495], ["Ta", "8o", 0.2625, 0, 0.2496], ["W", "2c", 0.5, 0, 0.5], ["Sn", "2d", 0, 0, 0.5]], "relaxed_in": "r²SCAN", "starting_structure": "a calculated one from the Alexandria database"}, "ground_state": {"method": "r²SCAN", "program": "dft", "energy_above_hull_meV_per_atom": 50, "magnetic_order": "none"}, "notes_on_the_results": {"notes": ["At Ta1, a coarser mesh of k-points changes the gradient by 17%.", "At Ta3, a coarser mesh of k-points changes the gradient by 19%.", "By Löwdin's projections, Ta4's d orbitals hold 4.14 electrons, and dxy + dx²−y² − (dxz + dyz)/2 − dz² is +0.14, with z along the axis of Vzz; Ta5's d orbitals hold 4.13 electrons, and dxy + dx²−y² − (dxz + dyz)/2 − dz² is +0.08, with z along the axis of Vzz; Ta6's d orbitals hold 4.10 electrons, and dxy + dx²−y² − (dxz + dyz)/2 − dz² is +0.08, with z along the axis of Vzz. These counts move charge from anions to cations, so they compare only between sites with like neighbours, and to about 0.03 electron. A positive imbalance makes Vzz more positive, but uneven p orbitals, which aren't counted, often outweigh it.", "At W and Sn, a coarser mesh of k-points may change the gradient by up to a quarter, or by 0.04 × 10²¹ V/m² where it is small.", "Where the asymmetry is near 1, Vzz's sign and axis say little."]}, "run_times": {"this_property": ["r²SCAN single point with electric field gradients, 2 runs (16 atoms): 12 s (360 k-points) and 17 s (847 k-points) on 16 vCPUs (AMD EPYC).", "r²SCAN single point (16 atoms, 768 k-points): 33 s on 16 vCPUs (AMD EPYC).", "Together these used 17 vCPU-minutes."]}}